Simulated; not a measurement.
{"formula": "Cu2Se3O6", "space_group": "P-1", "property": "magnetic ground state among collinear orders", "method": {"name": "r²SCAN+rVV10", "program": "dft", "known_error": "On insulators without a U in our tests, it told rightly whether a magnet has a net moment or is an antiferromagnet in 124 of 135, missed measured ordered moments by 0.4 μB on average, and gave an order to 9 of 22 that really have none. Its competing phases and elements may have used any of our builds. Put on one zero, their energies agreed within 0.13 meV per atom in nine of ten, but about one magnetic run in fifty ended in another state."}, "notes": ["The moments are spins alone, and a site's is that within a sphere whose radius is about 0.4 of its atom's shortest bond.", "A label such as Cu1 counts that element's sites, in the structure's order.", "r²SCAN binds monovalent Cu in oxides too weakly against divalent Cu and the metal, by about 0.1 eV for each Cu atom in our test against measurement. So it makes Cu₂O unstable against CuO and Cu, though the real one is stable.", "Without a U, the gap in r²SCAN+rVV10 of a compound with moments on an open d shell can be several times too narrow."], "caution": "Some of these results are doubtful; see the notes after them.", "structure": {"cell": {"a": 5.773, "b": 6.412, "c": 9.527, "alpha": 90.26, "beta": 91.57, "gamma": 107.16}, "sites": [["Cu", "2i", 0.0631, 0.3251, 0.4084], ["Cu", "2i", 0.2957, 0.6055, 0.0315], ["Se", "2i", 0.0678, 0.9302, 0.8622], ["Se", "2i", 0.3885, 0.8243, 0.3489], ["Se", "2i", 0.3864, 0.4846, 0.6935], ["O", "2i", 0.0478, 0.6709, 0.9176], ["O", "2i", 0.132, 0.9306, 0.6883], ["O", "2i", 0.1536, 0.645, 0.4333], ["O", "2i", 0.2811, 0.8133, 0.1817], ["O", "2i", 0.3861, 0.3093, 0.3698], ["O", "2i", 0.449, 0.4897, 0.8725]], "relaxed_in": "r²SCAN+rVV10", "starting_structure": "a calculated one from the Alexandria database"}, "values": {"magnetic_order": "antiferromagnetic", "kind_of_order_is_decided_in_this_method": true, "net_moment_μB_per_formula_unit": 0.0, "site_moments_μB": {"Cu1": [0.33, -0.33], "Cu2": [0.49, -0.49], "Se1": [0.03, -0.03], "O1": [0.05, -0.05], "O2": [0.11, -0.11], "O3": [0.03, -0.03], "O4": [0.04, -0.04]}, "list_of_orders": [{"order": "the ground state's order (spins opposed in none of the Cu1–Cu1 pairs at 3.08 Å, all of the Cu2–Cu2 pairs at 3.11 Å, all at 3.34 Å and none of the Cu1–Cu1 pairs at 4.50 Å)", "energy_meV_per_magnetic_atom": -14.8}, {"order": "spins opposed in all of the Cu1–Cu1 pairs at 3.08 Å, all of the Cu2–Cu2 pairs at 3.11 Å, all at 3.34 Å and all of the Cu1–Cu1 pairs at 4.50 Å", "energy_meV_per_magnetic_atom": -14.0}, {"order": "spins opposed in none of the Cu1–Cu1 pairs at 3.08 Å, all of the Cu2–Cu2 pairs at 3.11 Å, all at 3.34 Å and all of the Cu1–Cu1 pairs at 4.50 Å", "energy_meV_per_magnetic_atom": -10.3}, {"order": "parallel spins", "energy_meV_per_magnetic_atom": 0}]}, "ground_state": {"method": "r²SCAN+rVV10", "program": "dft", "energy_above_hull_meV_per_atom": 137}, "notes_on_the_results": {"notes": ["By their coarse meshes of k-points, the list's energies can be several meV off.", "Spins are parallel out to 3.10 Å, and opposed in all of the Cu2–Cu2 pairs at 3.12 Å and in all at 3.32 Å.", "This is the lowest state found from 36 collinear starts. The list's distances and energies, per Cu, are from rougher runs with fewer k-points, on the structure relaxed from parallel spins. With the two compared states relaxed and with the full k-points, this state lies 23 meV per Cu below parallel spins. The list leaves out further states, from −10.1 up. In the list, the states at −10.3 and 0 are metals."]}}